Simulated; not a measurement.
{"formula": "Ti6ZnAl2", "space_group": "C2/m", "property": "electric field gradients and quadrupole couplings", "method": {"name": "r²SCAN", "program": "dft", "known_error": "In our tests on 74 crystals, none a known magnet or with a U, 83 quadrupole couplings lay typically 10% from the measured ones, but small ones can be far off, and in four salts with nearly degenerate d orbitals Fe's Mössbauer splittings were mostly 1.6 to 3 times too large."}, "notes": ["The gradients are for atoms at rest. Vzz is the tensor's principal value of largest size. A coupling is the size of eQVzz/h, for the isotope's tabulated quadrupole moment Q (Stone, IAEA, INDC(NDS)-0833, 2021). A site's number counts its element's sites in the structure's order.", "The gradients are those of the magnetic state, whose order, uneven filling of the orbitals or slight distortion can give a site a gradient or an asymmetry that the structure's symmetry forbids. Where it makes a site's atoms differ, the largest is given. An NQR line leaves out the hyperfine field of that order, which would split it."], "caution": "Some of these results are doubtful; see the notes after them.", "structure": {"cell": {"a": 13.857, "b": 3.088, "c": 7.152, "beta": 104.37}, "sites": [["Ti", "4i", 0.2204, 0, 0.3248], ["Ti", "4i", 0.3366, 0, 0.0111], ["Ti", "4i", 0.4463, 0, 0.6855], ["Zn", "2a", 0, 0, 0], ["Al", "4i", 0.1095, 0, 0.6422]], "relaxed_in": "r²SCAN", "starting_structure": "a calculated one from the Alexandria database"}, "values": {"sites": {"Ti1": {"Vzz_1e21_V_per_m2": 2.51, "asymmetry": 0.26, "isotope": "49Ti", "quadrupole_coupling_size_MHz": 15.0, "highest_NQR_line_MHz": 3.19}, "Ti2": {"Vzz_1e21_V_per_m2": 1.48, "asymmetry": 0.73, "isotope": "49Ti", "quadrupole_coupling_size_MHz": 8.83, "highest_NQR_line_MHz": 1.79}, "Ti3": {"Vzz_1e21_V_per_m2": 1.73, "asymmetry": 0.65, "isotope": "49Ti", "quadrupole_coupling_size_MHz": 10.3, "highest_NQR_line_MHz": 2.11}, "Zn": {"Vzz_1e21_V_per_m2": 2.9, "asymmetry": 0.8, "isotope": "67Zn", "quadrupole_coupling_size_MHz": 8.55, "highest_NQR_line_MHz": 2.34}, "Al": {"Vzz_1e21_V_per_m2": -1.01, "asymmetry": 0.57, "Vzz_axis": "towards a neighbouring Ti", "isotope": "27Al", "quadrupole_coupling_size_MHz": 3.56, "highest_NQR_line_MHz": 1.01}}}, "ground_state": {"method": "r²SCAN", "program": "dft", "energy_above_hull_meV_per_atom": 62, "magnetic_order": "antiferromagnetic"}, "notes_on_the_results": {"notes": ["By Löwdin's projections, Al's p orbital along the axis of Vzz holds 1.02 electrons, and the two across it 0.88 each on average. These counts move charge from anions to cations, so they compare only between sites with like neighbours, and to about 0.03 electron. In our tests an imbalance of under 0.2 electron followed the gradient poorly.", "At Ti1, Ti2, Ti3 and Zn, a coarser mesh of k-points may change the gradient by up to a quarter, or by 0.04 × 10²¹ V/m² where it is small.", "Where the asymmetry is near 1, Vzz's sign and axis say little.", "The remaining notes are on the crystal's structure and ground state.", "Only some starts reach its moments, and DFT often gives such a metal moments that the real one lacks, so this one's may not be real."]}, "run_times": {"this_property": ["r²SCAN single point with electric field gradients, 2 runs (18 atoms, spin-polarised): 2.1 min (324 k-points) and 3.7 min (704 k-points) on 16 vCPUs (AMD EPYC).", "r²SCAN single point (18 atoms, 384 k-points, spin-polarised): 2.6 min on 16 vCPUs (AMD EPYC).", "Together these used 2.2 vCPU-hours."]}}